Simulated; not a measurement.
{"formula": "Rb3ZnSn4", "space_group": "Pmmn", "property": "plasma frequency and Fermi velocity", "method": {"name": "r²SCAN", "program": "The DFT code and BoltzTraP2 26.3.1", "known_error": "In our tests on 28 metals, its plasma frequencies missed the measured ones by 13% in the median and were mostly too high, most of all in the magnets Fe and FeSn, at 1.7 and 2.6 times the measured."}, "notes": ["BoltzTraP2 interpolated the bands from 165 irreducible k-points. The sums over the Fermi surface are at 300 K, without spin–orbit coupling. The plasma frequency is Drude's, unscreened. All electrons are taken to have one mean free path λ, which isn't calculated. Correlations that make electrons heavier are left out."], "values": {"plasma_frequency_eV": 2.22, "rms_fermi_velocity_1e5_m_per_s": 4.55, "resistivity_times_mean_free_path_1e-16_ohm_m2": 47.7, "lowest_plasma_frequency_eV": 0.72, "highest_plasma_frequency_eV": 3.02, "resistivity_times_mean_free_path_along_best_axis_1e-16_ohm_m2": 23.5, "resistivity_times_mean_free_path_along_worst_axis_1e-16_ohm_m2": 397}, "structure": {"origin_choice": 2, "cell": {"a": 7.219, "b": 13.531, "c": 6.36}, "sites": [["Rb", "2a", 0.25, 0.25, 0.05], ["Rb", "4e", 0.25, 0.0107, 0.6673], ["Zn", "2b", 0.25, 0.75, 0.8098], ["Sn", "4e", 0.25, 0.6339, 0.1632], ["Sn", "4f", 0.5262, 0.25, 0.5354]], "relaxed_in": "r²SCAN", "starting_structure": "a calculated one from the Alexandria database"}, "ground_state": {"method": "r²SCAN", "program": "dft", "energy_above_hull_meV_per_atom": 31, "magnetic_order": "none"}, "notes_on_the_results": {"notes": ["The plasma frequency is 3.02 eV along c, 2.28 along a and 0.72 along b, with a root mean square of 2.22. On their own k-mesh, these sums have 0.35 states per eV and atom at the Fermi level.", "The resistivity times λ is 23.5 × 10⁻¹⁶ Ω m² along c, 55.9 along a and 397 along b, with a harmonic mean of 47.7."]}, "run_times": {"this_property": ["r²SCAN single point with band energies, 5 runs (16 atoms, 72 k-points): from 22 s (bands at 165 k-points) to 82 s (bands at 320 k-points) on 16 vCPUs, summing to 4.0 min.", "BoltzTraP2, band interpolation and Boltzmann transport, 3 runs (16 atoms): from 2 s (4 bands, 33 irreducible k-points) to 2 s (6 bands, 165 irreducible k-points) on 4 vCPUs (AMD EPYC), summing to 6 s.", "Together these used 64 vCPU-minutes."]}}